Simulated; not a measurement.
{"formula": "CaAl4O7", "space_group": "Pmn2_1", "property": "phonon spectrum", "method": {"name": "harmonic phonons by finite displacements in r²SCAN", "program": "Our DFT code for the forces and phonopy 4.13 for the interpolation, with our own scripts for the force constants and sums", "known_error": "In our tests of r²SCAN, 11 of 136 crystals with a measured structure had an imaginary mode, and in 7 crystals whose lowest mode was at 20i to 73i cm⁻¹, VASP's lay within 9 cm⁻¹ of it."}, "notes": ["The force constants are from frozen waves at 8 distinct wavevectors, on a superlattice that is at least 9 Å across.", "The LO–TO splitting is from Born charges and ε∞ found by perturbation theory in our DFT code with r²SCAN.", "The optical frequencies at Γ are without the shift of the longitudinal modes.", "The zone's boundary is listed only where a wave doubles the cell.", "The dispersion's lines are in the reciprocal axes of the conventional cell, and run from Γ up to the wave that doubles the primitive cell. A point with * is interpolated, which is least sure for the lowest branches, and can make a real mode imaginary. At ζ = 0 the longitudinal modes have their shift for that direction. On a superlattice under 10 Å across, a low mode with * can be off by half or more, as one was in our test of HfVGe.", "A negative frequency is an imaginary one.", "Wavevectors q are in the reciprocal axes of the conventional cell.", "The remaining notes are on the crystal's structure and ground state.", "The gap in r²SCAN is typically 20 to 30% too narrow, by our tests."], "caution": "Some of these results are doubtful; see the notes after them.", "structure": {"cell": {"a": 12.684, "b": 5.12, "c": 4.906}, "sites": [["Ca", "2a", 0, 0.1583, 0], ["Al", "4b", 0.1191, 0.6723, 0.3609], ["Al", "4b", 0.2487, 0.1747, 0.3476], ["O", "2a", 0, 0.7952, 0.2428], ["O", "4b", 0.1323, 0.3427, 0.2716], ["O", "4b", 0.1339, 0.7286, 0.706], ["O", "4b", 0.2233, 0.8588, 0.2026]], "relaxed_in": "r²SCAN", "starting_structure": "a calculated one from the Alexandria database"}, "values": {"has_imaginary_modes": true, "most_imaginary_frequency_cm-1": -55, "most_imaginary_at": "q = (1/2, 0, 1/2)", "highest_frequency_cm-1": 979, "optical_frequencies_at_gamma_cm-1": [56, 61, 92, 104, 131, 140, 145, 153, 163, 164, 174, 179, 180, 204, 204, 229, 230, 234, 237, 274, 282, 291, 303, 317, 318, 324, 350, 362, 366, 377, 394, 395, 406, 411, 413, 433, 454, 479, 481, 534, 555, 614, 622, 623, 632, 640, 654, 678, 684, 698, 698, 708, 715, 716, 725, 726, 731, 747, 764, 818, 831, 838, 852, 874, 883, 903, 907, 930, 969], "highest_longitudinal_frequency_at_gamma_cm-1": 979, "frequencies_at_zone_boundary_cm-1": {"q = (1/2, 0, 1/2)": [-55, -55, 78, 78, 106, 106, 119, 119, 159, 159, 163, 163, 173, 173, 187, 187, 207, 207, 235, 235, 246, 246, 270, 270, 292, 292, 309, 309, 328, 328, 338, 338, 359, 359, 391, 391, 424, 424, 450, 450, 486, 486, 511, 511, 614, 614, 632, 632, 662, 662, 693, 693, 698, 698, 714, 714, 746, 746, 772, 772, 789, 789, 839, 839, 845, 845, 868, 868, 923, 923, 944, 944], "q = (0, 0, 1/2)": [-51, -51, 81, 81, 112, 112, 116, 116, 138, 138, 151, 151, 194, 194, 200, 200, 205, 205, 228, 228, 251, 251, 265, 265, 287, 287, 317, 317, 319, 319, 343, 343, 356, 356, 393, 393, 423, 423, 449, 449, 489, 489, 509, 509, 621, 621, 622, 622, 674, 674, 683, 683, 700, 700, 711, 711, 750, 750, 769, 769, 791, 791, 832, 832, 852, 852, 866, 866, 924, 924, 943, 943], "q = (1/2, 0, 0)": [29, 29, 46, 46, 82, 82, 114, 114, 138, 138, 162, 162, 178, 178, 196, 196, 200, 200, 215, 215, 248, 248, 280, 280, 297, 297, 317, 317, 339, 339, 368, 368, 385, 385, 403, 403, 411, 411, 448, 448, 479, 479, 545, 545, 622, 622, 626, 626, 655, 655, 687, 687, 692, 692, 714, 714, 725, 725, 728, 728, 763, 763, 827, 827, 851, 851, 885, 885, 918, 918, 975, 975], "q = (0, 1/2, 0)": [31, 54, 66, 85, 99, 105, 115, 124, 127, 129, 152, 155, 166, 184, 191, 211, 214, 215, 238, 239, 248, 255, 267, 270, 278, 281, 310, 320, 332, 348, 359, 366, 369, 391, 400, 404, 409, 420, 442, 468, 476, 489, 491, 503, 601, 603, 615, 619, 649, 655, 684, 706, 719, 720, 727, 728, 732, 744, 745, 752, 769, 800, 816, 844, 845, 883, 889, 894, 905, 910, 919, 925], "q = (1/2, 1/2, 0)": [34, 34, 84, 84, 96, 96, 121, 121, 140, 140, 155, 155, 159, 159, 200, 200, 222, 222, 243, 243, 248, 248, 261, 261, 285, 285, 321, 321, 338, 338, 353, 353, 381, 381, 402, 402, 418, 418, 458, 458, 487, 487, 490, 490, 609, 609, 613, 613, 647, 647, 699, 699, 719, 719, 727, 727, 733, 733, 757, 757, 778, 778, 825, 825, 872, 872, 889, 889, 910, 910, 922, 922], "q = (1/2, 1/2, 1/2)": [49, 49, 74, 74, 95, 95, 134, 134, 154, 154, 185, 185, 188, 188, 206, 206, 218, 218, 247, 247, 256, 256, 272, 272, 293, 293, 297, 297, 301, 301, 309, 309, 339, 339, 377, 377, 406, 406, 416, 416, 540, 540, 549, 549, 573, 573, 592, 592, 688, 688, 704, 704, 719, 719, 735, 735, 754, 754, 771, 771, 776, 776, 844, 844, 859, 859, 872, 872, 914, 914, 926, 926], "q = (0, 1/2, 1/2)": [54, 54, 61, 61, 105, 105, 138, 138, 152, 152, 180, 180, 186, 186, 207, 207, 213, 213, 249, 249, 257, 257, 277, 277, 294, 294, 294, 294, 300, 300, 313, 313, 339, 339, 374, 374, 394, 394, 428, 428, 539, 539, 545, 545, 583, 583, 585, 585, 696, 696, 698, 698, 721, 721, 727, 727, 759, 759, 764, 764, 782, 782, 841, 841, 862, 862, 870, 870, 912, 912, 927, 927]}, "dispersion_cm-1": {"(ζ, 0, 0)": {"ζ = 0": [0, 0, 0, 56, 72, 92, 104, 131, 140, 153, 163, 164, 174, 179, 180, 186, 204, 204, 229, 230, 234, 239, 274, 282, 292, 303, 317, 318, 324, 350, 366, 377, 381, 394, 395, 409, 411, 414, 433, 454, 479, 481, 534, 555, 619, 622, 623, 632, 654, 661, 678, 684, 698, 699, 708, 716, 724, 725, 726, 731, 761, 764, 818, 838, 850, 852, 883, 891, 903, 930, 969, 979], "ζ = 1/4*": [16, 19, 43, 52, 61, 101, 101, 130, 132, 152, 157, 163, 171, 181, 191, 193, 200, 203, 219, 222, 243, 245, 276, 282, 293, 301, 317, 317, 329, 348, 366, 375, 379, 392, 397, 410, 410, 411, 439, 453, 479, 481, 537, 552, 620, 623, 623, 630, 654, 659, 681, 686, 695, 697, 711, 716, 724, 725, 726, 730, 762, 763, 820, 835, 850, 852, 884, 888, 908, 926, 971, 978], "ζ = 1/2": [29, 29, 46, 46, 82, 82, 114, 114, 138, 138, 162, 162, 178, 178, 196, 196, 200, 200, 215, 215, 248, 248, 280, 280, 297, 297, 317, 317, 339, 339, 368, 368, 385, 385, 403, 403, 411, 411, 448, 448, 479, 479, 545, 545, 622, 622, 626, 626, 655, 655, 687, 687, 692, 692, 714, 714, 725, 725, 728, 728, 763, 763, 827, 827, 851, 851, 885, 885, 918, 918, 975, 975]}, "(0, ζ, 0)": {"ζ = 0": [0, 0, 0, 56, 61, 92, 119, 131, 145, 153, 163, 163, 173, 174, 179, 180, 204, 204, 229, 230, 235, 237, 274, 282, 291, 308, 317, 324, 331, 350, 362, 366, 377, 395, 406, 409, 413, 418, 433, 460, 479, 481, 534, 555, 614, 622, 623, 638, 640, 658, 678, 684, 698, 701, 708, 715, 716, 725, 731, 747, 756, 808, 818, 831, 838, 874, 883, 903, 907, 920, 930, 969], "ζ = 1/4*": [22, 47, 68, 77, 86, 97, 108, 128, 133, 140, 151, 161, 163, 178, 185, 197, 202, 208, 228, 232, 243, 266, 268, 276, 285, 291, 315, 317, 339, 342, 346, 383, 389, 389, 396, 407, 413, 420, 440, 468, 473, 479, 513, 528, 608, 615, 617, 618, 646, 649, 687, 696, 713, 713, 722, 726, 727, 733, 738, 747, 768, 798, 814, 840, 841, 877, 885, 901, 902, 916, 926, 946], "ζ = 1/2": [31, 54, 66, 85, 99, 105, 115, 124, 127, 129, 152, 155, 166, 184, 191, 211, 214, 215, 238, 239, 248, 255, 267, 270, 278, 281, 310, 320, 332, 348, 359, 366, 369, 391, 400, 404, 409, 420, 442, 468, 476, 489, 491, 503, 601, 603, 615, 619, 649, 655, 684, 706, 719, 720, 727, 728, 732, 744, 745, 752, 769, 800, 816, 844, 845, 883, 889, 894, 905, 910, 919, 925]}, "(0, 0, ζ)": {"ζ = 0": [0, 0, 0, 56, 61, 94, 104, 131, 140, 145, 163, 164, 169, 174, 179, 180, 204, 206, 229, 231, 234, 237, 275, 282, 291, 303, 318, 324, 327, 362, 366, 374, 377, 394, 395, 406, 411, 413, 439, 454, 479, 481, 534, 555, 614, 622, 623, 632, 640, 654, 682, 684, 699, 708, 714, 715, 721, 725, 726, 747, 764, 800, 818, 831, 841, 852, 874, 883, 907, 930, 969, 969], "ζ = 1/4*": [-28, 38, 51, 90, 92, 100, 106, 124, 136, 144, 149, 158, 177, 178, 183, 184, 204, 210, 218, 221, 245, 245, 273, 282, 289, 298, 311, 318, 322, 344, 354, 354, 383, 388, 390, 406, 409, 410, 441, 463, 471, 476, 528, 548, 597, 603, 625, 627, 670, 670, 680, 690, 702, 704, 704, 716, 741, 748, 751, 757, 767, 797, 822, 834, 842, 858, 869, 876, 911, 932, 948, 960], "ζ = 11/24*": [-51, -48, 74, 86, 109, 114, 117, 117, 136, 140, 146, 156, 192, 195, 198, 201, 202, 208, 222, 235, 248, 254, 257, 272, 285, 290, 311, 316, 321, 324, 340, 348, 351, 362, 391, 396, 420, 425, 447, 452, 483, 496, 503, 515, 618, 620, 623, 624, 674, 675, 681, 684, 700, 701, 710, 712, 750, 750, 769, 769, 789, 793, 830, 833, 849, 854, 865, 867, 921, 926, 942, 946], "ζ = 1/2": [-51, -51, 81, 81, 112, 112, 116, 116, 138, 138, 151, 151, 194, 194, 200, 200, 205, 205, 228, 228, 251, 251, 265, 265, 287, 287, 317, 317, 319, 319, 343, 343, 356, 356, 393, 393, 423, 423, 449, 449, 489, 489, 509, 509, 621, 621, 622, 622, 674, 674, 683, 683, 700, 700, 711, 711, 750, 750, 769, 769, 791, 791, 832, 832, 852, 852, 866, 866, 924, 924, 943, 943]}}, "density_of_states": {"bin_width_cm-1": 50, "percent_of_modes": [2, 5, 7, 8, 8, 7, 7, 6, 5, 3, 3, 2, 4, 5, 9, 5, 4, 5, 5, 1], "percent_imaginary": 0.6}, "mean_frequency_cm-1": null, "zero_point_energy_meV_per_atom": null, "vibrational_entropy_J_per_K_mol_atoms": null, "isochoric_heat_capacity_J_per_K_mol_atoms": null}, "ground_state": {"method": "r²SCAN", "program": "our DFT code", "energy_above_hull_meV_per_atom": 113, "magnetic_order": "none"}, "notes_on_the_results": {"notes": ["There are imaginary modes at 2 of the 8 wavevectors that were calculated. The lowest calculated mode is 55i cm⁻¹ at q = (1/2, 0, 1/2). It has 45% of its kinetic energy on Ca, 43% on O and 12% on Al. Ca moves furthest. So the crystal would distort at 0 K, unless zero-point motion prevents it. Heat can make such a structure stable, which harmonic phonons can't show.", "The sums over the modes don't count as values, since they need every mode to be real. With every imaginary mode, which is 0.6% of all, taken as a real one of the same size, the sums over the zone give a mean frequency of 461 cm⁻¹, a zero-point energy of 85.7 meV per atom, and at 298 K an entropy of 16.5 and a heat capacity of 16.5 J/(K·mol of atoms). The lowest gap in the spectrum runs from 557 to 573 cm⁻¹.", "The remaining notes are on the crystal's structure and ground state.", "Another structure of this formula, a measured one (COD 3500014) in space group C2/c, lies 110 meV per atom below the crystal."]}, "run_times": {"this_property": ["Our DFT code, r²SCAN single point (24 atoms, 64 k-points): 18 s on 4 vCPUs (Intel Xeon).", "Our DFT code, r²SCAN single point, 169 runs: from 5 s (24 atoms, 64 k-points) to 52 s (48 atoms, 32 k-points) on 16 vCPUs, summing to 61 min.", "Our DFT code, r²SCAN DFPT permittivity and Born charges with their ground state (24 atoms, 32 k-points, further k-points of its own for the field's response): 14 s on 16 vCPUs (AMD EPYC).", "phonopy, phonon spectrum and thermal properties from given force constants (24 atoms): 6 s on 4 vCPUs (AMD EPYC).", "phonopy, phonon density of states from given force constants (24 atoms): 3 s on 4 vCPUs (AMD EPYC).", "phonopy, phonon dispersion from given force constants (24 atoms): 3 s on 4 vCPUs (AMD EPYC).", "Together these used 16 vCPU-hours."]}}